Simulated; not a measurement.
{"formula": "ZrV2", "space_group": "Fd-3m", "property": "relaxed structure and ground state", "method": {"name": "MS2", "program": "VASP 6.6.1", "in_general": "The crystal is relaxed with density functional theory in VASP, a plane-wave PAW code, using MS2, a meta-GGA functional, with spin. DFT starts from a learned potential's guess (PET-MAD or PET-OMat) where that lies near the starting structure, and from the starting structure too where the guess goes far. A few collinear magnetic orders are tried wherever a moment survives, and the relaxation keeps the starting symmetry unless such an order lowers it. All this is at 0 K, for perfectly ordered crystals, without zero-point energy, spin–orbit coupling, a Hubbard U or long-range dispersion forces. VASP gives the energies, forces and stresses, and our own optimiser moves the atoms and the cell, with the stress corrected for the finite cutoff. In our tests, runs on one structure settled in states up to 0.17 eV per atom apart, and volumes were up to 8% too small.", "caveats": ["In our tests on magnetic metals, MS2's runs in VASP on one structure settled in states up to 0.17 eV per atom apart."]}, "structure": {"origin_choice": 2, "cell": {"a": 7.336}, "sites": [["Zr", "8a", 0.125, 0.125, 0.125], ["V", "16d", 0.5, 0.5, 0.5]], "relaxed_in": "MS2", "starting_structure": "a measured one from the Crystallography Open Database", "before_relaxation": {"space_group": "Fd-3m", "origin_choice": 2, "cell": {"a": 7.439}, "sites": [["Zr", "8a", 0.125, 0.125, 0.125], ["V", "16d", 0.5, 0.5, 0.5]]}}, "values": {"volume_Å3_per_atom": 16.45, "density_g_per_cm3": 6.5, "formation_energy_eV_per_atom": 0.068, "band_gap_eV": 0.0, "magnetic_order": "antiferromagnetic", "net_spin_moment_μB_per_formula_unit": 0.0, "largest_atomic_spin_moment_μB": 0.55}, "measured": ["Measured at an unlisted temperature: a = 7.439 Å (Physica Status Solidi, Sectio A: Applied Research 31, 655, 1975; COD 1539828). The relaxed volume is 4.1% smaller."], "notes_on_the_results": {"notes": ["Relaxed ZrV₂: space group Fd-3m, 6 atoms in the primitive cell, 16.45 Å³ per atom, 6.50 g/cm³", "Neighbours: Zr has 12 V at 3.04 Å and 4 Zr at 3.18 Å. V has 6 V at 2.59 Å and 6 Zr at 3.04 Å [icosahedron].", "Formation energy: 0.068 eV per atom, from hcp Zr (space group P6_3/mmc) and bcc V (space group Im-3m).", "Magnetism: undecided, since the lowest states are too close to rank with confidence. The results here are for one of them, which is antiferromagnetic, with no net moment. Spins are opposed in 2/3 of the V–V pairs at 2.59 Å. The spins form alternating (100) layers, 1.8 Å apart. The moments within atomic spheres, whose radii are about 0.4 of each atom's shortest bond and so grow with it, are V ±0.55 μB. DFT often gives a metal weak moments that the real one lacks, so these may not be real.", "This is the lowest state found from eight collinear starts. On the structure relaxed from parallel spins, rougher runs with fewer k-points give the states these energies in meV per V, by the share of V–V pairs that are opposed: this order (2/3 at 2.58 Å), −2.8; half at 2.58 Å (0.3 to 0.6 μB on V), −2.0; parallel (0.1 μB on V), 0; no moments, +0.9. With each relaxed and with the full k-points, this state lies 1.2 meV per V below the state without moments.", "This order strains the crystal by up to 1.5%, which is averaged out in the structure above.", "Band gap (MS2): none, so it is a metal. The density of states at the Fermi level, averaged over about 0.1 eV, is 1.91 per eV per atom."]}, "run_times": {"this_calculation": ["VASP, MS2 single point, 14 runs: from 1.9 min (6 atoms, 6×6×6 k-mesh, light settings) to 2.1 h (12 atoms, 108 k-points, spin-polarised, light settings) on 4 vCPUs, summing to 5.6 h.", "VASP, MS2 single point, 3 runs (6 atoms, 8×8×8 k-mesh, spin-polarised): 13 to 38 min each on 16 vCPUs (AMD EPYC), summing to 75 min.", "The learned potential PET-OMat, finite-difference Hessian to precondition DFT's relaxation, 4 runs (6 atoms): 11 to 16 s each on 4 vCPUs (AMD EPYC), summing to 52 s.", "VASP, MS2 relaxation, 4 runs (6 atoms, 6×6×6 k-mesh, spin-polarised): from 7.4 min to 21 min (both of those: 3 steps) on 16 vCPUs (AMD EPYC), summing to 51 min.", "VASP, MS2 single point with band energies (6 atoms, 8×8×8 k-mesh, bands at 176 k-points, spin-polarised): 16 min on 16 vCPUs (AMD EPYC).", "Together these used 60 vCPU-hours."]}}